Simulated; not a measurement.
{"formula": "KCaI3", "space_group": "Cmcm", "property": "refractive index and optical absorption", "method": {"name": "r²SCAN+rVV10 by independent particles, moved to HSE06's gap, without excitons, local fields, phonons or spin–orbit coupling", "program": "dft", "known_error": "In our tests on 54 crystals with direct gaps over 1.2 eV, it missed the refractive index measured below the gap by 3% on average, while Abbe numbers were about a quarter too high, and absorption near the edge was often only half the measured."}, "notes": ["If p, d or f levels of I form a band edge, spin–orbit coupling mixes them, which can brighten a weak or forbidden transition, though not one that parity forbids, and can shrink the spread between polarisations.", "The onsets rest on HSE06's gap, which is too narrow in such halides, and leave out excitons, which lower a real edge and so take back part of that error. In our tests on five, that gap lay from 1.5 eV under the measured edge of absorption to 0.3 above it.", "Coordinates of k are in the reciprocal axes of the conventional cell.", "The remaining notes are on the crystal's structure and ground state.", "The gap of a halide in r²SCAN+rVV10 is typically 25 to 35% too narrow, by our tests.", "With spin–orbit coupling a gap in r²SCAN+rVV10 is usually too narrow, so it needn't be nearer the real one than the gap without."], "caution": "Some of these results are doubtful; see the notes after them.", "values": {"refractive_index_at_long_wavelengths": 1.88, "electronic_permittivity": 3.54, "refractive_index_at_589_nm": 1.93, "birefringence_at_long_wavelengths": 0.008, "birefringence_at_589_nm": 0.01, "abbe_number": 26, "onset_of_direct_absorption_at_1_per_μm_eV": 5.01, "onset_above_band_gap_eV": 0.39, "onset_of_direct_absorption_at_10_per_μm_eV": 5.65, "direct_absorption_at_589_nm_per_μm": 0, "efficiency_of_an_ideal_solar_cell_0.5_μm_thick_by_direct_absorption_percent": 0.0}, "structure": {"cell": {"a": 4.537, "b": 14.973, "c": 11.579}, "sites": [["K", "4c", 0, 0.2508, 0.25], ["Ca", "4a", 0, 0, 0], ["I", "4c", 0, 0.9272, 0.25], ["I", "8f", 0, 0.362, 0.5574]], "relaxed_in": "r²SCAN+rVV10", "starting_structure": "a calculated one from the Materials Project"}, "ground_state": {"method": "r²SCAN+rVV10", "program": "dft", "energy_above_hull_meV_per_atom": 0, "magnetic_order": "none"}, "notes_on_the_results": {"notes": ["Every transition is moved up by 0.67 eV, which makes the least direct gap 4.77 eV, as in HSE06. The band gap in HSE06 is 4.62 eV, and without phonons nothing is absorbed between the two.", "The transition across r²SCAN+rVV10's least direct gap, at the zone-boundary point k = (0, 1, 0), is weak: its Kane energy 2|p|²/m is 0.13 eV, as a mean over polarisations (0.39 along a, 0.00 along b and 0.00 along c). The first transition at that point whose mean Kane energy is 1 eV or more lies 0.90 eV higher.", "Some polarisation reaches 1 per μm at 4.90 eV, and at 5.44 eV all of them do, a spread of 0.54 eV. By axis, it is first reached at 4.90 eV along a, 5.20 eV along b and 5.44 eV along c.", "Up to 12 eV, the mean ε₂, smoothed by 0.1 eV, has peaks of 5.6 at 6.0 eV and 7.1 at 7.6 eV.", "Spin–orbit coupling, which is left out, narrows the least direct gap by 0.32 eV, and may move the onsets by as much."]}, "run_times": {"this_property": ["HSE06 single point with band energies (10 atoms, 20 k-points, bands at 4 k-points): 17 s on 16 vCPUs (AMD EPYC).", "r²SCAN+rVV10 single point with independent-particle optics (10 atoms, 40 k-points, 20-point k-mesh for the optics, 146 bands, k·p interpolation between the k-points): 3.1 min on 4 vCPUs (Intel Xeon).", "r²SCAN+rVV10 single point with independent-particle optics (10 atoms, 40 k-points, 1 k-point for the optics, 41 empty bands): 61 s on 4 vCPUs (Intel Xeon).", "Together these used 21 vCPU-minutes."]}}